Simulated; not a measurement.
{"material": "amorphous Al₀.₉Sr₀.₁O₁.₄₅ on GaN", "family": "amorphous insulators on GaN and silicon carbide", "design": {"channel": "GaN", "host": "Al", "guest": "Sr", "share": 0.1, "nitrogen": 0}, "what": "one cell of amorphous Al₀.₉Sr₀.₁O₁.₄₅", "formula": "Al44Sr5O71", "method": "Quenched from the melt with the learned potential PET-MAD, which also gave the vibrations, and relaxed with its cell in r²SCAN (our DFT code). The gap with vibrations is from one snapshot, so its difference from the gap at rest is noisy. A gap is at Γ. It passes over one filled level for every 20 anions, and up to as many empty ones that are spread over fewer than ten atoms. Our DFT code is version 0.2.0, and VASP is version 6.6.1, in our patched build r10. PET-MAD gives forces in two ways, as the gradient of its energy and by a quicker direct prediction, which needn't agree with it. This cell was quenched with the gradient, and the glasses in the method's own check against measurements with the direct forces. The optical permittivity is from r²SCAN in VASP.", "check_against_measurements": {"summary": "Barriers for holes were compared with 18 photoemission values from three groups, mostly of simple oxides on GaN. A change of insulator within one group's values was 0.63 eV off, against 1.03 eV for predicting no change, but among the metal oxides alone it was hardly better than predicting no change. Barriers for electrons failed the same check (1.6 eV off, no better than no change), and oxynitrides, the interface's own dipole and the other properties are unchecked.", "properties": {"barrier for holes": {"bar": "missed, with an error in a change of 0.63 eV, where 0.5 was allowed and predicting no change gives 1.03", "least_change_taken_as_resolved": "0.65 eV"}}, "failed": {"barrier for electrons": "an error in a change of 1.63 eV, against a bar of 0.50 and 1.60 for predicting no change"}}, "known_limit": "Against 12 measured cases on GaN and SiC, ten of this method's conduction edges were within about 0.8 eV, as often high as low. MgO's was about 3 eV too low, and that of an oxide of Al and Ti 1.5 eV too high. So a change in the barrier for electrons between insulators was no better than predicting none.", "caveats": ["By our own rule, a cell is partly crystallised if its cations' strongest Bragg peak is over half a perfect crystal's. Glassy ones have 0.15 to 0.4 of it, and some lie between.", "The hybrid's gaps of these glasses can miss those of real films by about 2 eV either way. Silica's is 9.9 eV against a measured 8.9 (Afanas'ev and Stesmans, 2000), and MgO's barriers on GaN are 2.3 eV for holes and 0.1 for electrons, against a measured 1.2 and 2.8 (Supardan and colleagues, 2019)."], "quench_ps": 13.8, "partly_crystallised": false, "density_g_cm3": 2.942, "optical_permittivity_zz": 2.597, "gap_ev": {"r2scan": 4.256, "hse06": 5.332, "dielectric_dependent_pbe0": 7.399, "dielectric_dependent_pbe0_with_vibrations": 7.1}, "cations": {"Al": {"anions_around": 4.182, "median_bond_angstrom": 1.782}, "Sr": {"anions_around": 6.2, "median_bond_angstrom": 2.653}}, "largest_force_left_ev_angstrom": 0.058, "structure_from_learned_potential": {"lattice_angstrom": [[11.614, 0.0, 0.0], [0.0, 11.614, 0.0], [0.0, 0.0, 11.614]], "sites_fractional": [["Al", 0.9139, 0.6346, 0.0773], ["O", 0.2638, 0.5564, 0.0291], ["Al", 0.7282, 0.4266, 0.0546], ["O", 0.1384, 0.5069, 0.738], ["O", 0.3717, 0.459, 0.2478], ["O", 0.3175, 0.2178, 0.8568], ["O", 0.299, 0.795, 0.0959], ["Al", 0.8242, 0.2313, 0.3232], ["O", 0.1082, 0.4228, 0.9236], ["Al", 0.7826, 0.1759, 0.5474], ["O", 0.7806, 0.5721, 0.6886], ["Sr", 0.5123, 0.5556, 0.9203], ["O", 0.0176, 0.2385, 0.0751], ["O", 0.5267, 0.6736, 0.1295], ["Al", 0.886, 0.5506, 0.4637], ["O", 0.5232, 0.3279, 0.7479], ["O", 0.8375, 0.6909, 0.4762], ["O", 0.6269, 0.5649, 0.3394], ["O", 0.6928, 0.0529, 0.5933], ["O", 0.8182, 0.0346, 0.7998], ["O", 0.6771, 0.6703, 0.8651], ["O", 0.6328, 0.8723, 0.7605], ["O", 0.0171, 0.7061, 0.7073], ["O", 0.8142, 0.1308, 0.212], ["O", 0.5893, 0.4502, 0.1215], ["Al", 0.3433, 0.1881, 0.0069], ["Al", 0.199, 0.6874, 0.0758], ["O", 0.9692, 0.2991, 0.3064], ["Al", 0.7565, 0.9929, 0.1025], ["Al", 0.7423, 0.9574, 0.7007], ["Al", 0.9751, 0.8521, 0.6966], ["Sr", 0.6941, 0.238, 0.8426], ["Al", 0.8781, 0.1844, 0.0852], ["O", 0.7044, 0.2296, 0.4245], ["Sr", 0.8814, 0.8642, 0.3552], ["O", 0.1969, 0.6922, 0.8538], ["Al", 0.492, 0.316, 0.6009], ["Al", 0.6305, 0.5847, 0.1861], ["O", 0.5524, 0.8056, 0.3657], ["O", 0.3476, 0.4698, 0.8369], ["O", 0.7928, 0.2933, 0.0342], ["Al", 0.5322, 0.7939, 0.6746], ["Al", 0.4764, 0.3674, 0.1843], ["O", 0.9314, 0.7181, 0.2061], ["Al", 0.4487, 0.792, 0.0942], ["O", 0.9025, 0.151, 0.4516], ["O", 0.7216, 0.9115, 0.2242], ["O", 0.5452, 0.3072, 0.3038], ["Al", 0.1953, 0.966, 0.6649], ["O", 0.8296, 0.8419, 0.6497], ["Al", 0.046, 0.6655, 0.2894], ["O", 0.9819, 0.8625, 0.8514], ["O", 0.271, 0.9347, 0.7994], ["O", 0.7772, 0.4503, 0.4902], ["Al", 0.0788, 0.5879, 0.6293], ["Al", 0.7879, 0.5592, 0.8426], ["Al", 0.7723, 0.7012, 0.6116], ["Al", 0.3571, 0.0704, 0.8033], ["Al", 0.0554, 0.3835, 0.0539], ["Al", 0.6565, 0.4103, 0.3961], ["O", 0.8896, 0.0432, 0.0317], ["O", 0.8998, 0.4232, 0.7883], ["Al", 0.2172, 0.53, 0.8743], ["Al", 0.1921, 0.7695, 0.4794], ["Al", 0.047, 0.3898, 0.7839], ["O", 0.1727, 0.6162, 0.2178], ["O", 0.7678, 0.8747, 0.9825], ["O", 0.9734, 0.5395, 0.3429], ["O", 0.9032, 0.6298, 0.9185], ["O", 0.6432, 0.0669, 0.0361], ["O", 0.5023, 0.1815, 0.5282], ["O", 0.1724, 0.6229, 0.5166], ["O", 0.539, 0.4174, 0.5024], ["O", 0.099, 0.2696, 0.7196], ["O", 0.699, 0.453, 0.9088], ["O", 0.5244, 0.8462, 0.9703], ["O", 0.9685, 0.4975, 0.578], ["O", 0.4821, 0.9051, 0.5745], ["Sr", 0.2519, 0.9645, 0.2267], ["Al", 0.562, 0.1844, 0.3868], ["O", 0.1053, 0.1173, 0.2892], ["Al", 0.044, 0.1994, 0.4022], ["Al", 0.2518, 0.4895, 0.1682], ["Al", 0.1336, 0.2099, 0.1736], ["O", 0.2931, 0.8567, 0.4009], ["O", 0.7851, 0.2812, 0.6504], ["Al", 0.5829, 0.9256, 0.2771], ["Al", 0.5181, 0.992, 0.0233], ["O", 0.1538, 0.2523, 0.483], ["O", 0.1655, 0.3651, 0.1612], ["O", 0.0595, 0.7055, 0.0271], ["O", 0.5433, 0.0438, 0.3547], ["O", 0.4029, 0.0557, 0.9589], ["O", 0.4766, 0.9279, 0.1641], ["O", 0.2662, 0.0976, 0.6574], ["O", 0.4273, 0.7316, 0.7585], ["O", 0.3353, 0.328, 0.63], ["Al", 0.9162, 0.4317, 0.2553], ["Al", 0.8777, 0.9545, 0.9114], ["O", 0.495, 0.075, 0.7434], ["O", 0.0515, 0.9566, 0.6278], ["Al", 0.0311, 0.714, 0.8739], ["O", 0.6252, 0.715, 0.5777], ["Al", 0.8374, 0.4277, 0.6441], ["O", 0.9608, 0.4814, 0.1169], ["Al", 0.5718, 0.6669, 0.439], ["Al", 0.6565, 0.8099, 0.9027], ["Al", 0.426, 0.8248, 0.4554], ["Al", 0.2045, 0.2354, 0.6216], ["O", 0.0748, 0.7826, 0.3816], ["O", 0.773, 0.3808, 0.2745], ["O", 0.7659, 0.5729, 0.1124], ["O", 0.4271, 0.291, 0.0688], ["O", 0.4263, 0.6732, 0.4814], ["Al", 0.5308, 0.0508, 0.6027], ["Sr", 0.3288, 0.4865, 0.4616], ["O", 0.2407, 0.1373, 0.1025], ["Al", 0.288, 0.7839, 0.7666], ["Al", 0.3749, 0.3367, 0.7827], ["O", 0.2349, 0.8208, 0.621]]}, "structure_after_r2scan": {"lattice_angstrom": [[11.686, -0.209, 0.142], [-0.209, 11.342, 0.154], [0.142, 0.154, 11.767]], "sites_fractional": [["Al", 0.915, 0.6389, 0.075], ["O", 0.2639, 0.5563, 0.0241], ["Al", 0.732, 0.4232, 0.0657], ["O", 0.1405, 0.5041, 0.733], ["O", 0.3667, 0.4573, 0.2457], ["O", 0.3162, 0.2163, 0.8576], ["O", 0.2978, 0.7975, 0.0905], ["Al", 0.8307, 0.2353, 0.3323], ["O", 0.1029, 0.4196, 0.9215], ["Al", 0.7773, 0.1815, 0.5507], ["O", 0.7834, 0.5738, 0.6971], ["Sr", 0.5048, 0.5286, 0.9391], ["O", 0.0147, 0.2313, 0.0823], ["O", 0.5243, 0.6699, 0.1307], ["Al", 0.8924, 0.5602, 0.464], ["O", 0.5224, 0.3316, 0.7465], ["O", 0.8488, 0.7032, 0.4789], ["O", 0.6331, 0.5675, 0.3375], ["O", 0.6913, 0.0518, 0.5955], ["O", 0.8199, 0.0395, 0.7963], ["O", 0.6574, 0.6614, 0.868], ["O", 0.6301, 0.8676, 0.7554], ["O", 0.0194, 0.7074, 0.7082], ["O", 0.83, 0.125, 0.2342], ["O", 0.5929, 0.4474, 0.1303], ["Al", 0.3393, 0.1914, 0.0075], ["Al", 0.1972, 0.6886, 0.063], ["O", 0.9752, 0.3092, 0.3143], ["Al", 0.744, 0.9663, 0.0787], ["Al", 0.744, 0.9581, 0.7013], ["Al", 0.9762, 0.8546, 0.6935], ["Sr", 0.7026, 0.2412, 0.8478], ["Al", 0.8737, 0.1744, 0.0988], ["O", 0.7042, 0.235, 0.4269], ["Sr", 0.8864, 0.8843, 0.3339], ["O", 0.193, 0.69, 0.8518], ["Al", 0.4976, 0.3204, 0.6004], ["Al", 0.6324, 0.5886, 0.1867], ["O", 0.5568, 0.7989, 0.3673], ["O", 0.3442, 0.4688, 0.835], ["O", 0.7934, 0.2874, 0.0482], ["Al", 0.5322, 0.7845, 0.6708], ["Al", 0.4724, 0.3644, 0.1893], ["O", 0.9388, 0.7298, 0.198], ["Al", 0.4452, 0.7874, 0.0956], ["O", 0.9021, 0.1616, 0.4634], ["O", 0.7167, 0.8991, 0.2099], ["O", 0.5369, 0.3014, 0.3065], ["Al", 0.1992, 0.9669, 0.6633], ["O", 0.8306, 0.8426, 0.6555], ["Al", 0.0509, 0.6785, 0.2812], ["O", 0.9841, 0.8676, 0.8464], ["O", 0.2673, 0.933, 0.7985], ["O", 0.7791, 0.4595, 0.4919], ["Al", 0.0797, 0.5901, 0.6297], ["Al", 0.7747, 0.5675, 0.8495], ["Al", 0.7738, 0.7018, 0.6093], ["Al", 0.3561, 0.069, 0.808], ["Al", 0.0514, 0.3816, 0.0545], ["Al", 0.6646, 0.4142, 0.398], ["O", 0.8796, 0.0356, 0.0321], ["O", 0.9029, 0.4047, 0.7839], ["Al", 0.2152, 0.5279, 0.8695], ["Al", 0.1931, 0.7779, 0.4753], ["Al", 0.0483, 0.3802, 0.783], ["O", 0.1709, 0.6195, 0.2087], ["O", 0.7627, 0.8648, 0.9644], ["O", 0.9755, 0.5512, 0.3411], ["O", 0.896, 0.633, 0.9173], ["O", 0.6432, 0.0626, 0.0283], ["O", 0.5059, 0.1802, 0.5328], ["O", 0.1671, 0.6279, 0.5106], ["O", 0.5439, 0.4261, 0.4991], ["O", 0.1061, 0.2606, 0.724], ["O", 0.7029, 0.4466, 0.9204], ["O", 0.5191, 0.8473, 0.9701], ["O", 0.9681, 0.5011, 0.5776], ["O", 0.4863, 0.9006, 0.5746], ["Sr", 0.2475, 0.9583, 0.2304], ["Al", 0.5633, 0.1806, 0.3906], ["O", 0.1033, 0.1198, 0.2999], ["Al", 0.0461, 0.208, 0.4089], ["Al", 0.2513, 0.4925, 0.1656], ["Al", 0.1302, 0.2084, 0.1774], ["O", 0.3051, 0.8591, 0.4008], ["O", 0.7696, 0.2865, 0.6502], ["Al", 0.5833, 0.9206, 0.2735], ["Al", 0.5117, 0.9937, 0.0233], ["O", 0.1574, 0.2648, 0.4857], ["O", 0.1616, 0.3665, 0.1577], ["O", 0.0581, 0.7039, 0.0188], ["O", 0.551, 0.0382, 0.3538], ["O", 0.3973, 0.0566, 0.964], ["O", 0.4764, 0.925, 0.1651], ["O", 0.2736, 0.1007, 0.654], ["O", 0.4229, 0.7281, 0.7569], ["O", 0.3397, 0.332, 0.6277], ["Al", 0.9214, 0.4393, 0.2575], ["Al", 0.8796, 0.9571, 0.9041], ["O", 0.4937, 0.0691, 0.7493], ["O", 0.0584, 0.9601, 0.6221], ["Al", 0.0291, 0.7141, 0.8692], ["O", 0.6275, 0.7068, 0.5776], ["Al", 0.838, 0.4303, 0.6485], ["O", 0.9613, 0.4837, 0.1162], ["Al", 0.5704, 0.655, 0.4437], ["Al", 0.6419, 0.805, 0.8953], ["Al", 0.4328, 0.822, 0.4563], ["Al", 0.208, 0.2363, 0.6211], ["O", 0.0867, 0.7986, 0.3677], ["O", 0.7784, 0.3841, 0.2781], ["O", 0.7682, 0.5778, 0.114], ["O", 0.4249, 0.2999, 0.0656], ["O", 0.4261, 0.6668, 0.4875], ["Al", 0.5313, 0.0479, 0.6108], ["Sr", 0.3181, 0.481, 0.4606], ["O", 0.2373, 0.1377, 0.1072], ["Al", 0.288, 0.7823, 0.762], ["Al", 0.3741, 0.3381, 0.7774], ["O", 0.2368, 0.8221, 0.6183]]}, "run_times": ["r²SCAN and HSE06 on the channel's crystal in our DFT code (4 atoms): 11 s on 16 vCPUs (Intel Xeon).", "melt and quench of the insulator on the channel with PET-MAD, 10 runs (302 atoms): 867 to 3,947 s each on 16 vCPUs (AMD EPYC, Intel Xeon).", "r²SCAN relaxation of the stack in our DFT code, 10 runs (392 atoms): 369 to 1,184 s each on 16 vCPUs (Intel Xeon).", "melt, quench and vibrations of the glass with PET-MAD, on its energy's gradient, 6 runs (120 atoms): 3,683 to 3,813 s each on 4 vCPUs (AMD EPYC).", "r²SCAN relaxation of the glass in our DFT code, 6 runs (120 atoms): 91 to 469 s each on 16 vCPUs (AMD EPYC, Intel Xeon).", "levels of the glass in our DFT code, once with HSE06 and twice with dielectric-dependent PBE0, 6 runs (120 atoms): 153 to 472 s each on 16 vCPUs (AMD EPYC, Intel Xeon)."]}